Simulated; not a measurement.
{"molecule": "PH2I", "what": "The cross section and rate for the ionisation of iodophosphine by electrons, with its polarisability, in the gas", "formula": "H2IP", "about": "Each species is calculated as one molecule in vacuum, in its lowest form found. Molecules are chosen to fill series, and some have never been made.", "series": ["The ions of MH2I, in the gas", "The ions of PH2X, in the gas", "The ions of PHₙI, in the gas", "The ions of PH₃₋ₙIₙ, in the gas"], "method": {"structure": "The lowest form found of the neutral, a singlet, from starts that the learned potential OrbMol-v2 proposed. It was relaxed in ωB97X-D3(BJ), in PySCF.", "cross_section": "The binary-encounter-Bethe (BEB) model of Kim and Rudd (Phys. Rev. A 50, 3954), a formula with no fitted constant, on the binding and kinetic energies of Hartree–Fock orbitals from PySCF 2.15.1. Those are in def2-TZVP. The level with the largest share (93%) of the orbital that ωB97X-D3(BJ)'s ion lacks is moved to ωB97M-V's vertical ionisation energy, as is any that lies above that, and the others keep Hartree–Fock's energies, which are often too deep. The rates depend strongly on those levels, so they're rougher than the peak. It's the total over all the ions that a collision gives, but leaves out excitation followed by autoionisation. Orbitals of like energies are listed together. Atoms beyond Ne have that basis uncontracted, and SBKJC core potentials, after Huo and Kim (Chem. Phys. Lett. 319, 576). Ionisation from those cores is left out.", "on_G₀W₀'s_levels": "The same sum, on ωB97X-D3(BJ)'s orbitals in that basis, with their binding energies from PySCF's G₀W₀ (density-fitted, by analytic continuation), and with no level moved. Each estimates a band of the photoelectron spectrum, without spin–orbit coupling, though beyond about 20 eV a real band often breaks up into satellites. Levels that DFT puts deeper than 40 eV only keep DFT's energies, and are marked so. A level's make-up is Löwdin's, in the free atoms' orbitals.", "dipole_and_polarisability": "ωB97M-V without its VV10 term, in PySCF, with all electrons in x2c-TZVPPall and diffuse functions. The polarisability is the electronic part alone, from the dipole in small static fields."}, "checks_against_measurements": ["On 13 measured peak cross sections of main-group molecules (etchants, CO2 and halides of Si, Ga, Ge and Sn), BEB on Hartree–Fock's levels is off by a mean of 1.54 Å² (20.6%), and it misses the limits that were set beforehand (20% in values, 50% in their differences, and 85% of those with the right sign). Its mean signed error is -9.8%, and its largest is 3.71 Å². Its differences between related molecules are 38% off, and 10 of the 11 that are clearly not zero have the right sign. On those 13, BEB on G₀W₀'s levels is off by 22.7%, and misses the limits too. On 7 more (alcohols, oxides of nitrogen and C2H2), which are too few to judge, the two are off by 12.5% and 20.6%, or 16.1% and 19.5% with a rough value for SiMe4.", "The rates, and the cross sections away from the peak, aren't checked.", "On 240 measured photoelectron bands up to 20 eV, of 50 small closed-shell molecules with no metal (matched in order), G₀W₀ is off by a mean of 0.24 eV (1.6%) and at most 1.0 eV, which passes the limit of 3% that was set beforehand. On 58 measured first bands of closed shells, many with heavy atoms, G₀W₀ is off by a mean of 0.15 eV (1.3%) and at most 0.5 eV, which passes the limit of 3% that was set beforehand. Radicals' aren't checked.", "On 16 measured polarisabilities (of hydrides, halides, three metallocenes and OsO4), ωB97M-V is off by a mean of 0.31 Å³ (3.6%), which passes the limit of 6% that was set beforehand, as do its trends. It had no case like this one, so this counts as unchecked."], "vertical_ionisation_energy_eV": {"ωB97M-V": 9.33, "PBE0-D3(BJ)": 9.24, "r²SCAN-D4": 9.17, "B2GP-PLYP-D3(BJ)": 9.27, "CCSD(T)": 9.34}, "Hartree–Fock_orbitals_[binding_eV,kinetic_eV,electrons]": [[9.6, 14.7, 2, "moved to the ionisation energy"], [10.2, 13.7, 2], [11.5, 13.3, 2], [13.4, 14.6, 2], [15.1, 16.2, 2], [22.0, 11.8, 2], [25.6, 8.9, 2]], "BEB_cross_section_Å²": {"10 eV": 0.155, "12 eV": 1.05, "15 eV": 2.75, "20 eV": 5.28, "30 eV": 8.11, "50 eV": 9.71, "70 eV": 9.58, "100 eV": 8.75, "200 eV": 6.35, "500 eV": 3.47, "1000 eV": 2.04}, "its_peak": {"eV": 56, "Å²": 9.76}, "BEB_rate_coefficient_for_Maxwellian_electrons_m³_per_s": {"kT = 2 eV": {"value": 5e-16, "with_the_methods'_highest_and_lowest_ionisation_energies": [5e-16, 5.3e-16]}, "kT = 3 eV": {"value": 3.5e-15, "with_the_methods'_highest_and_lowest_ionisation_energies": [3.5e-15, 3.7e-15]}, "kT = 5 eV": {"value": 2e-14, "with_the_methods'_highest_and_lowest_ionisation_energies": [2e-14, 2e-14]}, "kT = 10 eV": {"value": 8.6e-14, "with_the_methods'_highest_and_lowest_ionisation_energies": [8.6e-14, 8.7e-14]}}, "on_G₀W₀'s_levels": {"G₀W₀_levels_[binding_eV,kinetic_eV,electrons,make-up]": [[9.5, 15.0, 2, "68% I 5p, 22% P 3p"], [10.0, 14.0, 2, "94% I 5p"], [11.2, 13.4, 2, "47% I 5p, 43% P 3p"], [12.9, 14.7, 2, "39% P 3p, 38% I 5p"], [14.3, 16.0, 2, "47% H 1s, 45% P 3p"], [19.8, 11.9, 2, "35% P 3s, 34% I 5s"], [22.4, 9.1, 2, "57% I 5s, 26% P 3s"]], "BEB_cross_section_Å²": {"10 eV": 0.122, "12 eV": 1.1, "15 eV": 2.93, "20 eV": 5.56, "30 eV": 8.65, "50 eV": 10.3, "70 eV": 10.1, "100 eV": 9.21, "200 eV": 6.65, "500 eV": 3.63, "1000 eV": 2.13}, "its_peak": {"eV": 55, "Å²": 10.3}, "BEB_rate_coefficient_for_Maxwellian_electrons_m³_per_s": {"kT = 2 eV": 5.2e-16, "kT = 3 eV": 3.7e-15, "kT = 5 eV": 2.1e-14, "kT = 10 eV": 9.1e-14}, "agreement": "Its first level, at 9.46 eV, is within 1% of ωB97M-V's vertical ionisation energy without its spin–orbit shift. Its peak is 6% above that on Hartree–Fock's levels, and its rate at kT = 3 eV is 5% above theirs."}, "in_ωB97M-V": {"dipole_moment_D": 1.26, "mean_polarisability_Å³": 9.48}, "atoms_in_ωB97X-D3(BJ)_Å": "P 0.000 0.000 0.000; H 1.253 0.653 0.060; H -0.392 0.710 -1.159; I 0.801 -1.965 -1.173", "run_times": ["ωB97X-D3(BJ) relaxations of a neutral species, with its vibrations, and its single points in four functionals and with spin–orbit coupling, and its ions at that structure, its Hartree–Fock orbitals and its dipole in small fields, in PySCF (4 atoms): 156 s on 4 vCPUs (AMD EPYC).", "ωB97X-D3(BJ) single points of a neutral and its cation, with the neutral's Hartree–Fock orbitals and G0W0 levels, in PySCF (4 atoms): 13 s on 4 vCPUs (AMD EPYC)."]}